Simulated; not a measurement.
{"formula": "Mg6Pt5", "space_group": "Cmmm", "property": "plasma frequency and Fermi velocity", "method": {"name": "r²SCAN", "program": "The DFT code and BoltzTraP2 26.3.1", "known_error": "In our tests on 28 metals, its plasma frequencies missed the measured ones by 13% in the median and were mostly too high, most of all in the magnets Fe and FeSn, at 1.7 and 2.6 times the measured."}, "notes": ["BoltzTraP2 interpolated the bands from 478 irreducible k-points. The sums over the Fermi surface are at 300 K, without spin–orbit coupling. The plasma frequency is Drude's, unscreened. All electrons are taken to have one mean free path λ, which isn't calculated. Correlations that make electrons heavier are left out."], "values": {"plasma_frequency_eV": 5.32, "rms_fermi_velocity_1e5_m_per_s": 7.69, "resistivity_times_mean_free_path_1e-16_ohm_m2": 14.6, "lowest_plasma_frequency_eV": 3.73, "highest_plasma_frequency_eV": 6.13, "resistivity_times_mean_free_path_along_best_axis_1e-16_ohm_m2": 11.0, "resistivity_times_mean_free_path_along_worst_axis_1e-16_ohm_m2": 27.0}, "structure": {"cell": {"a": 4.514, "b": 13.547, "c": 6.013}, "sites": [["Mg", "4k", 0, 0, 0.2568], ["Mg", "8n", 0, 0.3347, 0.2507], ["Pt", "2b", 0.5, 0, 0], ["Pt", "4i", 0, 0.1638, 0], ["Pt", "4j", 0, 0.1676, 0.5]], "relaxed_in": "r²SCAN", "starting_structure": "a calculated one from the Alexandria database"}, "ground_state": {"method": "r²SCAN", "program": "dft", "energy_above_hull_meV_per_atom": 39, "magnetic_order": "none"}, "notes_on_the_results": {"notes": ["The plasma frequency is 6.13 eV along a, 5.79 along b and 3.73 along c, with a root mean square of 5.32. On their own k-mesh, these sums have 0.31 states per eV and atom at the Fermi level.", "The resistivity times λ is 11.0 × 10⁻¹⁶ Ω m² along a, 12.8 along b and 27.0 along c, with a harmonic mean of 14.6."]}, "run_times": {"this_property": ["r²SCAN single point with band energies, 5 runs (11 atoms, 240 k-points): from 10 s (bands at 80 k-points) to 17 s (bands at 320 k-points) on 16 vCPUs (AMD EPYC), summing to 64 s.", "BoltzTraP2, band interpolation and Boltzmann transport, 3 runs (11 atoms): from 7 s (5 bands, 80 irreducible k-points) to 11 s (7 bands, 478 irreducible k-points) on 4 vCPUs (AMD EPYC), summing to 28 s.", "Together these used 19 vCPU-minutes."]}}